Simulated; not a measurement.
{"formula": "BeTe", "space_group": "F-43m", "property": "relaxed structure and ground state", "method": {"name": "MS2", "program": "VASP 6.6.1", "in_general": "The crystal is relaxed with density functional theory in VASP, a plane-wave PAW code, using MS2, a meta-GGA functional, with spin. DFT starts from a learned potential's guess (PET-MAD or PET-OMat) where that lies near the starting structure, and from the starting structure too where the guess goes far. A few collinear magnetic orders are tried wherever a moment survives, and the relaxation keeps the starting symmetry unless such an order lowers it. All this is at 0 K, for perfectly ordered crystals, without zero-point energy, spin–orbit coupling, a Hubbard U or long-range dispersion forces. VASP gives the energies, forces and stresses, and our own optimiser moves the atoms and the cell, with the stress corrected for the finite cutoff. In our tests, runs on one structure settled in states up to 0.17 eV per atom apart, and volumes were up to 8% too small.", "caveats": ["Spin–orbit coupling, which is left out, may narrow this gap. In our tests on 257 tellurides, pooled over methods from PBE and r²SCAN to hybrids and G₀W₀, it took 0.2 eV off the gap in the median, and up to 0.6."]}, "structure": {"cell": {"a": 5.623}, "sites": [["Be", "4a", 0, 0, 0], ["Te", "4c", 0.25, 0.25, 0.25]], "relaxed_in": "MS2", "starting_structure": "a calculated one from the Materials Project", "before_relaxation": {"space_group": "F-43m", "cell": {"a": 5.663}, "sites": [["Be", "4a", 0, 0, 0], ["Te", "4c", 0.25, 0.25, 0.25]]}}, "values": {"volume_Å3_per_atom": 22.22, "density_g_per_cm3": 5.1, "formation_energy_eV_per_atom": -0.465, "band_gap_eV": 2.3, "least_direct_gap_eV": 4.08, "magnetic_order": "none"}, "notes_on_the_results": {"notes": ["Relaxed BeTe: space group F-43m, 2 atoms in the primitive cell, 22.22 Å³ per atom, 5.10 g/cm³", "Neighbours: Be has 4 Te at 2.43 Å [BeTe₄ tetrahedron]. Te has 4 Be at 2.43 Å. The shortest Be–Be distance is 3.98 Å.", "Formation energy: −0.465 eV per atom, from hcp Be (space group P6_3/mmc) and trigonal Te (space group P3_121).", "Magnetism: no moments survive from a start with parallel spins.", "Band gap (MS2): 2.30 eV, indirect, from Γ to X. The least direct gap is 4.08 eV, at Γ. Spin–orbit coupling, which is left out, may narrow this gap. In our tests on 257 tellurides, pooled over methods from PBE and r²SCAN to hybrids and G₀W₀, it took 0.2 eV off the gap in the median, and up to 0.6."]}, "run_times": {"this_calculation": ["VASP, MS2 single point, 2 runs (2 atoms): 8 s (5×5×5 k-mesh, spin-polarised, light settings) and 8 s (432 k-points) on 4 vCPUs (Intel Xeon).", "The learned potential PET-OMat, finite-difference Hessian to precondition DFT's relaxation (2 atoms): 8 s on 4 vCPUs (AMD EPYC).", "VASP, MS2 relaxation (2 atoms, 5×5×5 k-mesh, 2 steps): 12 s on 4 vCPUs (Intel Xeon).", "VASP, MS2 single point with band energies (2 atoms, 6×6×6 k-mesh, bands at 79 k-points): 24 s on 4 vCPUs (Intel Xeon).", "Together these used 4.0 vCPU-minutes."]}}